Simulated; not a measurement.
{"property": "capture of carriers at a defect's level", "host": "silicon", "formula": "Si", "space_group": "Fd-3m", "defect": "Zn on a site of Si next to an interstitial C", "symbol": "Zn_Si–C_i", "level": "(+1/0)", "series": ["Capture at the levels of Zn_Si–C_i in silicon", "Capture at the (+1/0) level of Zn_Si in silicon, alone and with a neighbouring defect", "Capture at the (+1/0) level of C_i in silicon, alone and with a neighbouring defect"], "method": "Every value is calculated by DFT, and not measured, in our plane-wave PAW DFT code. Each is under its method's name: the screened hybrid HSE06; DD-r²SCAN, which is r²SCAN with a share of 1/ε∞ = 0.089 of unscreened exact exchange; the middle-range hybrid HISS; or plain r²SCAN, whose gap is too narrow. The cell has 216 sites, on r²SCAN's lattice, with a shifted 2×2×2 k-mesh and smooth cutoffs centred on 390 eV (HSE06, DD-r²SCAN, HISS and r²SCAN). Each charge's start came from a search of many sites, shapes and spins in r²SCAN and HSE06, on an earlier build. HSE06 relaxed those starts. To find two states that a downhill path joins, one charge's structure is then given the other charge and relaxed. Each method relaxed both states at those spins, and followed each along the line through the minima, with closed shells kept unpolarised. Lower electronic states were searched for at both minima's structures, and not at the other points. The points take a looser SCF tolerance than the default, which moved a test's energy by under 0.2 meV. Where the carrier leaves its orbital on the defect, the difference of the two curves is extended as a straight line. Levels have Kumagai and Oba's correction (Phys. Rev. B 89, 195205), and count from that method's own band edges. Cross-sections follow Alkauskas, Yan and Van de Walle (Phys. Rev. B 90, 075202), on each method's anharmonic curves. All take HSE06's electron–phonon coupling with the bands within 26 meV of the edge, uncorrected for the cell's charge, and a point charge's Sommerfeld factor at HSE06's harmonic mean mass. That analysis is by our own code. There is no spin–orbit coupling, dispersion term, vibrational entropy or narrowing of the gap by vibrations.", "lab_check": {"result": "This kind missed most of the marks that were set before it was compared with measurements. Only its levels passed. The figures are HSE06's, mostly for Si, Ge and GaN, and no gate oxide or silicon nitride was checked.", "levels": "Passed in HSE06 and DD-r²SCAN, and missed in the other two. 55 of 57 were found, and missed by 0.13 eV on average (10% of the gap), and by up to 0.67. DD-r²SCAN's missed by 0.13, HISS's by 0.18 and r²SCAN's by 0.28. Differences within a host missed by 0.14 eV, which is 90% of their mean size, though those over 0.2 eV had the right sign in 93% of pairs. The only three in oxides (Ga₂O₃ and ZnO) were all about 0.4 eV too shallow (34 to 71% of their depth). HSE06's gaps of GaN and AlN are 8% too narrow, and the other hybrids' 5 to 16% too wide. Oxides' gaps may be further off.", "relaxation_energies": "Missed. 20 were too large by 0.17 eV on average (53% of the measured mean), as an offset and not a factor, and the other hybrids' were larger still. In GaN about 0.07 eV of that comes from how the measured ones are defined. Changes within a host were good to 28%, and those over 0.1 eV had the right sign in 96% of pairs. Ten phonon energies were 37% too low, largely as they leave out the ions beyond the cell.", "light": "Missed. All 16 energies were too low, by 0.45 eV on average (17%; DD-r²SCAN's missed by 12% and HISS's by 11%) and by up to 1.3 in ZnO, though changes over 0.2 eV within a host all had the right sign. Ten widths in GaN were within 11% on average, but their order was unreliable.", "cross_sections": "Missed badly. 30 of 44 got a value. The 16 that release under three times their relaxation energy were off by a median factor of 10, and by up to 10⁵. The other 14 were off by a median factor of about 6,000, and by up to 10¹⁰ or more, nearly all too low, as were all 7 at attractive centres.", "barriers": "Missed. The cross-sections' own had a value for only 11, which missed by 0.02 eV on average, or as much as their size. Of the 16 classical barriers on the curves, 8 were under 0.1 eV, and the rest were 0.12 to 2.3 eV. So a high barrier or a small cross-section here doesn't show that the real capture is slow."}, "known_error": "A random sample, of 69 levels of 25 defects, was repeated in HSE06 in a cell about twice as large, at one k-point. In gaps over 2 eV the levels moved by 0.3% of the gap on average, the relaxation energies by 1.5% of their mean and the barriers by 5% of theirs. In narrower gaps those were 1.3%, 7% and 27%, the last mostly in a few cases. Cross-sections typically moved under twofold, but at worst by over 10⁵ (in Ge). By the later, fuller set of those repeats, about one in nine distances between the minima, and one in seven Huang–Rhys factors, moved by 10% or more. Searching 26 crossings in all coordinates changed their barriers by about 20% of their mean, and lowered 5 by over 0.1 eV. In a small cell, VASP's HSE06 repeated 172 sums of the two relaxation energies to 0.3% of their mean in the wider gaps, and to 0.5% in the narrower. In one more it ended in another electronic state, and was 55% higher. A barrier that rests on an extended curve is rough. Searching 61 defects again, with three times the random moves, found a lower state at 7 of their 183 stable charges (4%).", "definitions": "Q is the mass-weighted distance along the straight line from the higher charge's minimum (x = 0) to the lower's (x = 1). A charge's relaxation energy is its energy at the other's structure above its own minimum. Its phonon energy is from the cell's curvature along Q about that minimum, and its Huang–Rhys factor counts the phonons in its relaxation. A barrier on the curves is the least classical energy at which the two states meet, with the carrier at its band's edge. Tunnelling or a crossing off the line can make a real activation energy far lower, and a repulsive centre's field adds to it. Marcus's is (released − λ)²/4λ, for the mean relaxation energy λ, where the two are within twofold. A capture is inverted if it releases more than the final charge's relaxation energy. Light's energies are vertical ones, between the level and that band's edge. They're given where they lie in the gap and both charges keep the carrier on the defect, and don't show that it glows. A width is at half height, for a Gaussian. It takes one vibration along the line for all those in the cell, and so is narrower than they would give wherever soft and stiff ones both take part. A cross-section is for direct capture by many phonons alone, into one final structure, and is the coefficient over √(3kT/m), with the density-of-states mass. It leaves out capture through excited or hydrogen-like states, other vibrations, Auger capture and light, so a real one can be far larger. The carrier is taken to be in its band, though many oxides trap holes by themselves. A host's atom between the sites, with an empty site beside it, has sometimes just swung aside by about 1 Å, with its bonds whole. A small v is a vacancy.", "notes_with_values_in_HSE06_unless_they_name_another_method": ["Some of these results are doubtful; see the notes after them."], "band_gap_eV": {"HSE06": 1.14, "DD-r²SCAN": 1.15, "HISS": 1.42, "r²SCAN": 0.77}, "level_above_valence_band_eV": {"HSE06": 0.34, "DD-r²SCAN": 0.33, "HISS": 0.55, "r²SCAN": 0.11}, "distance_between_the_minima_u½Å": {"HSE06": 4.59, "DD-r²SCAN": 4.47, "HISS": 4.62, "r²SCAN": 4.32}, "longest_move_of_an_atom_Å": {"HSE06": 0.48, "DD-r²SCAN": 0.47, "HISS": 0.49, "r²SCAN": 0.45}, "states": [{"charge": 1, "net_spin_μB": 1, "structure_in_HSE06": "One Si lies between the sites, with 1 C at 1.92 Å, 3 Si at 2.45 to 2.65 Å and 1 Zn at 2.47 Å. One C lies on a 4-fold site of Si, with 4 Si at 1.92 to 2.04 Å. One Zn lies between the sites, with 7 Si at 2.34 to 2.81 Å. A 4-fold site of Si is empty, 1.09 Å from the Si, 2.52 Å from the C and 1.52 Å from the Zn.", "relaxation_energy_eV": {"HSE06": 0.25, "DD-r²SCAN": 0.24, "HISS": 0.29, "r²SCAN": 0.22}, "phonon_energy_meV": {"HSE06": 11, "DD-r²SCAN": 11, "HISS": 12, "r²SCAN": 11}, "Huang_Rhys_factor": {"HSE06": 22.0, "DD-r²SCAN": 21.0, "HISS": 24.0, "r²SCAN": 20.0}}, {"charge": 0, "net_spin_μB": 0, "structure_in_HSE06": "One Si lies between the sites, with 1 C at 1.97 Å, 1 Zn at 2.40 Å and 5 Si at 2.49 to 3.10 Å. One C lies on a 4-fold site of Si, with 4 Si at 1.97 to 2.04 Å. One Zn lies between the sites, with 4 Si at 2.27 to 2.50 Å. A 4-fold site of Si is empty, 1.42 Å from the Si, 2.55 Å from the C and 1.08 Å from the Zn.", "relaxation_energy_eV": {"HSE06": 0.28, "DD-r²SCAN": 0.28, "HISS": 0.32, "r²SCAN": 0.25}, "phonon_energy_meV": {"HSE06": 11, "DD-r²SCAN": 11, "HISS": 12, "r²SCAN": 11}, "Huang_Rhys_factor": {"HSE06": 25.0, "DD-r²SCAN": 24.0, "HISS": 27.0, "r²SCAN": 22.0}}], "electron_capture": {"reaction": "Zn_Si–C_i(+1) + e⁻ → Zn_Si–C_i(0)", "centre": "attractive", "energy_released_eV": {"HSE06": 0.8, "DD-r²SCAN": 0.82, "HISS": 0.87, "r²SCAN": 0.66}, "barrier_on_the_curves_eV": {"HSE06": "not found, as too few points count", "DD-r²SCAN": "not found, as too few points count", "HISS": "not found, as too few points count", "r²SCAN": "not found, as too few points count"}, "Marcus's_barrier_eV": {"HSE06": 0.26, "DD-r²SCAN": 0.3, "HISS": 0.26, "r²SCAN": 0.2}, "emitted_light_eV": {"HSE06": 0.51, "DD-r²SCAN": 0.54, "HISS": 0.55, "r²SCAN": 0.41}, "its_width_at_0_K_eV": {"HSE06": 0.12, "DD-r²SCAN": 0.12, "HISS": 0.14, "r²SCAN": 0.11}, "absorbed_light_that_frees_the_carrier_eV": {"HSE06": 1.05, "DD-r²SCAN": 1.06, "HISS": 1.16}, "no_cross_section": "The curves give none."}, "hole_capture": {"reaction": "Zn_Si–C_i(0) + h⁺ → Zn_Si–C_i(+1)", "centre": "neutral", "energy_released_eV": {"HSE06": 0.34, "DD-r²SCAN": 0.33, "HISS": 0.55, "r²SCAN": 0.11}, "barrier_on_the_curves_eV": {"HSE06": 0.02, "DD-r²SCAN": 0.02, "HISS": 0.2, "r²SCAN": 0.02}, "Marcus's_barrier_eV": {"HSE06": 0.01, "DD-r²SCAN": 0.0, "HISS": 0.05, "r²SCAN": 0.01}, "emitted_light_eV": {"HSE06": 0.09, "DD-r²SCAN": 0.09, "HISS": 0.26}, "its_width_at_0_K_eV": {"HISS": 0.11}, "absorbed_light_that_frees_the_carrier_eV": {"HSE06": 0.63, "DD-r²SCAN": 0.61, "HISS": 0.88, "r²SCAN": 0.36}, "direct_multiphonon_cross_section_at_300_K_cm²": {"HSE06": 5.1e-16, "DD-r²SCAN": 4.9e-16, "HISS": 3.9e-18, "r²SCAN": 1.4e-16}, "its_range_among_the_hybrids_in_decades": 2.1, "in_HSE06": {"coupling_eV_per_u½Å": 0.0015, "coupling_taken_at": "Zn_Si–C_i(+1)", "Sommerfeld_factor_at_300_K": 1.0, "coefficient_at_300_K_cm³_per_s": 7.9e-09, "cross_section_cm²": {"150 K": 5.7e-16, "450 K": 4.2e-16}, "its_activation_energy_near_300_K_eV": -0.01}}, "agreement_between_methods": {"the_level_lies": {"in the gap's lower half": "HSE06, DD-r²SCAN, HISS and r²SCAN"}, "the_electron's_capture_is": {"inverted": "HSE06, DD-r²SCAN, HISS and r²SCAN"}, "the_hole's_capture_is": {"inverted": "HSE06, DD-r²SCAN and HISS", "not inverted": "r²SCAN"}, "range_of_λ_among_the_hybrids_as_percent_of_its_mean": 16}, "atoms_in_HSE06": {"orbital_that_takes_the_carrier": "By Löwdin's projections at x = 0.4 and one k-point, which can make like atoms differ, it has 29% on Si1 (mostly p) and 12% on Si5 (mostly p), and 8% on the half of the atoms that is furthest from the defect.", "bonds_and_near_distances_that_change_most_Å_from_+1_to_0": ["Si8–Zn1 2.783 → 3.145", "Si9–Zn1 2.785 → 3.145", "Si1–Si4 2.651 → 2.485", "Si7–Si1 2.445 → 2.527", "Si1–Si6 2.445 → 2.527", "Si1–Zn1 2.469 → 2.395"], "columns": "atom | place at x = 0, in Å from the defect's middle | move to x = 1, in Å | moments at x = 0 and 1, in μB", "nearest_atoms": ["Zn1 | 1.27 -1.27 -0.83 | -0.22 0.23 0.36 | 0.05 0.00", "Si1 | -0.44 0.44 -0.33 | -0.21 0.21 -0.22 | 0.26 0.00", "C1 | -1.15 1.15 1.30 | -0.04 0.04 -0.04 | 0.04 0.00", "Si2 | 0.09 2.24 2.41 | -0.02 -0.01 -0.03 | 0.01 0.00", "Si3 | -2.24 -0.09 2.41 | 0.01 0.02 -0.03 | 0.01 0.00", "Si4 | -2.29 2.29 0.05 | -0.06 0.06 0.00 | 0.05 0.00", "Si5 | 1.86 -1.86 1.35 | 0.08 -0.08 0.07 | 0.08 0.00", "Si6 | 1.58 1.19 -1.48 | 0.06 -0.04 -0.02 | 0.03 0.00", "Si7 | -1.19 -1.58 -1.48 | 0.04 -0.06 -0.02 | 0.03 0.00", "Si8 | 0.34 -3.00 -2.80 | 0.00 -0.02 -0.01 | 0.02 0.00", "Si9 | 3.00 -0.34 -2.80 | 0.02 0.00 -0.01 | 0.02 0.00", "Si10 | 3.19 -3.18 -0.06 | 0.01 -0.01 -0.03 | 0.02 0.00", "Si11 | -3.75 3.75 1.26 | -0.03 0.03 0.02 | 0.03 0.00"]}, "curves_in_HSE06": {"columns": "x | Q in u½Å | the cell's energy in eV above its own minimum, of Zn_Si–C_i(+1) | of Zn_Si–C_i(0). Brackets mark a point that the curve leaves out, as one charge's electrons are changing their state there or before it, and a dash one that wasn't obtained.", "points": ["-2.49 | -11.41 | (1.250) | –", "-1.87 | -8.56 | (0.370) | –", "-1.24 | -5.70 | (0.080) | –", "-0.62 | -2.85 | 0.137 | (0.662)", "0.00 | 0.00 | 0.000 | 0.281", "0.20 | 0.92 | 0.013 | 0.181", "0.40 | 1.83 | 0.048 | 0.102", "0.60 | 2.75 | 0.102 | 0.046", "0.80 | 3.67 | 0.171 | 0.012", "1.00 | 4.59 | 0.254 | 0.000", "1.62 | 7.44 | 0.602 | 0.137", "2.24 | 10.29 | 1.147 | 0.639", "2.77 | 12.68 | (1.863) | 1.417", "3.32 | 15.20 | (2.894) | 2.578"]}, "host_crystal": {"primitive_cell_Å": ["0.0000 2.7221 -2.7221", "-2.7221 -2.7221 0.0000", "0.0000 2.7221 2.7221"], "supercell_matrix": [[-3, -6, -3], [-3, 0, 3], [-3, 0, -3]], "nearest_image_Å": 16.3, "means_over_directions_in_HSE06": {"optical_permittivity": 11.22, "static_permittivity": 11.2}, "masses_of_one_band_and_valley_in_HSE06": {"electron": {"density_of_states": 0.32, "harmonic_mean": 0.26}, "hole": {"density_of_states": 0.57, "harmonic_mean": 0.22}}}, "notes_on_the_results": {"notes_with_values_in_HSE06_unless_they_name_another_method": ["In Zn_Si–C_i(+1), Zn has left its site.", "The search for starts, in HSE06 or r²SCAN, met a state well under its own lowest Zn_Si–C_i(+1), at this charge or another, in which the host had rearranged further or another defect had formed. That state wasn't taken as a start.", "In Zn_Si–C_i(0), Zn has left its site.", "The search for starts, in HSE06 or r²SCAN, met a state well under its own lowest Zn_Si–C_i(0), at this charge or another, in which the host had rearranged further or another defect had formed. That state wasn't taken as a start.", "At both charges the added C has taken a site of Si, and the lattice nearby has made room for the Si that it ousted."]}, "run_times": ["HSE06 relaxation and search for lower electronic states in our DFT code, 3 runs (217 atoms): 34 to 48 s each on one H100.", "HSE06 in our DFT code: both charges' relaxations, the points of both curves, and the searches for lower electronic states (217 atoms): 437 s on one H100.", "HSE06 relaxation of the perfect supercell, and band edges in the primitive cell, in our DFT code (216 atoms): 16 s on one H200.", "HSE06 electron–phonon couplings with the band edges in our DFT code (217 atoms): 324 s on one H100.", "DD-r²SCAN in our DFT code: both charges' relaxations, the points of both curves, and the searches for lower electronic states (217 atoms): 520 s on one H100.", "DD-r²SCAN relaxation of the perfect supercell, and band edges in the primitive cell, in our DFT code (216 atoms): 20 s on one H200.", "HISS in our DFT code: both charges' relaxations, the points of both curves, and the searches for lower electronic states (217 atoms): 466 s on one H100.", "HISS relaxation of the perfect supercell, and band edges in the primitive cell, in our DFT code (216 atoms): 29 s on one H200.", "r²SCAN in our DFT code: both charges' relaxations, the points of both curves, and the searches for lower electronic states (217 atoms): 3,294 s on 32 vCPUs (AMD EPYC 9755).", "r²SCAN relaxation of the perfect supercell, and band edges in the primitive cell, in our DFT code (216 atoms): 44 s on 32 vCPUs (AMD EPYC)."]}